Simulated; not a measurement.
{"film": "amorphous In₂O₃", "defect": "none", "method": "Plane-wave PAW DFT in VASP 6.6.1, with the potentials In_d, Ga_d_GW, Zn, O and H, at 450 eV, in a periodic amorphous cell of about 72 metal atoms, made self-consistent at the one k-point (¼, ¼, ¼). Each run begins with a rough one in PBEsol, which in a charged cell gives a BRMIX warning, as it starts from neutral atoms. Every run is a single point at a structure that r²SCAN relaxed in our DFT code, in a cell that a learned potential had quenched. r²SCAN and LAK are meta-GGAs, and HSE06 is a screened hybrid. A quadrupole coupling, as NMR sees it, is C_Q = eQV_zz/h, where V_zz is the largest principal value in size of the electric field gradient at the nucleus, with the atoms at rest and no spin. η is that tensor's asymmetry, from 0 to 1, and near 1 the sign of C_Q means little. Q is 2.85783 for ²H, −25.58 for ¹⁷O, 772 for ¹¹⁵In, 107 for ⁷¹Ga and 122 for ⁶⁷Zn, in mb (Pyykkö, Mol. Phys. 116, 1328, 2018), the last good to 8%. The cores are frozen, so their polarisation is left out. Semicore r²SCAN frees the s and p shells under the metals' d shells, with their _sv_GW potentials at 520 eV. In, Ga and Zn count as bonded to O within 2.65, 2.35 and 2.5 Å, and to H within 2.45, 2.2 and 2.25, and H to O within 1.3.", "film's_making": "The film is modelled by 7 cubic, periodic and stoichiometric cells of 180 atoms, with no surface and no hydrogen of their own. A learned potential cooled each from a melt, at 30 K/ps from 1,900 to 700 K, at no pressure. Most compositions were cooled more slowly, but those like this one then tend to crystallise. 5 more of this film's cells were dropped for beginning to crystallise. r²SCAN relaxed the cells to zero pressure, though a cube keeps a shear stress of about 1 GPa, and aged them: it put a vacancy (neutral, and +2) or a proton at each O, or a hydride beside each metal atom, relaxed, undid that and relaxed again, and kept any form that was over 0.04 eV lower with no O–O or metal–metal bond. A wider search can still find lower ones. A sputtered or ALD film isn't made so, and its structure may differ.", "known_errors": "Against PySCF's r²SCAN with all electrons in 11 small molecules, the gradients at In, Ga and Zn were on average 10 to 12% too small with the usual potentials, and 2 to 4% with semicore ones, which free the next s and p shells. With either they were about 4% too small at O, and 3% too large at H. In four cells of amorphous InGaZnO₄, semicore potentials raised In's by 10%, Ga's by 9% and Zn's by 4%. No value here is corrected for that. In five defects' cells with the usual potentials, a cutoff of 600 eV or four k-points moved an element's in r²SCAN by under 1% on average. No larger cell was tried, and no second code has repeated a film.", "lab_check": "Against seven measured couplings of Zn, Ga and O in crystalline oxides and hydroxides, r²SCAN's median miss was 20%, which misses our bar of 15%, LAK's 20% and HSE06's 18%. r²SCAN's were 20 to 26% too small at three Ga, 43% at the one Zn, and up to 17% too large at three O. With semicore potentials, which we tried afterwards, its median miss was 18%. We found none at In or H, or in a film.", "series": "Quadrupole couplings: perfect cells of amorphous In₂O₃", "cell": {"name": "cell 5", "atoms": "In72 O108", "side_Å": 13.43, "film's_density_g/cm³": 6.77}, "¹¹⁵In": {"columns": "the atom (and its neighbours), its shortest and longest bonds in Å, C_Q in MHz in r²SCAN, LAK, HSE06 and semicore r²SCAN, and η in r²SCAN", "rows": ["0 (6 O) 2.14 2.32 74 72 78 66 0.47", "1 (6 O) 2.03 2.60 -345 -344 -365 -365 0.38", "2 (5 O) 2.06 2.30 203 201 214 210 0.58", "3 (6 O) 2.18 2.29 174 171 183 189 0.55", "4 (4 O) 2.04 2.10 253 249 266 279 0.57", "5 (5 O) 2.05 2.28 148 145 157 161 0.30", "6 (6 O) 2.08 2.48 218 216 228 239 0.77", "7 (6 O) 2.13 2.38 167 164 176 187 0.21", "8 (6 O) 2.08 2.27 -189 -187 -198 -209 0.47", "9 (5 O) 2.02 2.32 -316 -314 -331 -337 0.53", "10 (6 O) 2.04 2.41 -262 -261 -275 -278 0.16", "11 (6 O) 2.10 2.33 197 194 207 214 0.85", "12 (6 O) 2.08 2.39 104 103 112 121 0.65", "13 (6 O) 2.11 2.39 -112 -111 -117 -135 0.45", "14 (6 O) 2.12 2.33 120 119 129 131 0.54", "15 (6 O) 2.13 2.27 151 149 158 165 0.80", "16 (6 O) 2.09 2.32 82 81 84 90 0.50", "17 (6 O) 2.12 2.26 192 189 205 211 0.70", "18 (6 O) 2.10 2.37 190 187 201 -206 0.97", "19 (6 O) 2.09 2.39 -193 -191 -201 -189 0.83", "20 (6 O) 2.09 2.23 -140 -137 -148 -142 0.47", "21 (6 O) 2.10 2.44 153 151 160 162 0.79", "22 (5 O) 2.06 2.25 245 242 256 268 0.46", "23 (5 O) 2.04 2.23 232 229 245 256 0.76", "24 (6 O) 2.09 2.43 -208 -205 -218 -218 0.42", "25 (5 O) 2.07 2.32 97 96 103 108 0.95", "26 (6 O) 2.01 2.60 -390 -388 -411 -402 0.32", "27 (5 O) 2.05 2.30 257 255 271 272 0.20", "28 (6 O) 2.09 2.54 165 164 174 190 0.70", "29 (5 O) 2.05 2.28 -150 -148 -160 -161 0.64", "30 (6 O) 2.06 2.33 -184 -183 -192 -187 0.11", "31 (5 O) 2.07 2.22 123 120 127 140 0.48", "32 (4 O) 1.99 2.18 -277 -275 -292 -288 0.67", "33 (6 O) 2.11 2.28 -171 -170 -180 -180 0.52", "34 (6 O) 2.06 2.64 -349 -346 -370 -363 0.05", "35 (6 O) 2.11 2.27 -142 -140 -148 -150 0.45", "36 (5 O) 2.09 2.22 -156 -154 -165 -178 0.61", "37 (6 O) 2.05 2.32 -149 -147 -157 -157 0.55", "38 (6 O) 2.09 2.36 -157 -156 -165 -162 0.63", "39 (6 O) 2.11 2.35 202 199 215 231 0.76", "40 (5 O) 2.03 2.17 149 147 157 175 0.23", "41 (6 O) 2.15 2.30 -89 -88 -94 -91 0.76", "42 (5 O) 2.07 2.38 286 282 301 314 0.80", "43 (6 O) 2.09 2.37 178 179 186 189 0.43", "44 (5 O) 2.06 2.23 -255 -252 -271 -277 0.84", "45 (6 O) 2.11 2.59 -209 -207 -223 -237 0.19", "46 (5 O) 2.05 2.21 295 293 308 314 0.92", "47 (6 O) 2.10 2.32 -132 -131 -139 -147 0.84", "48 (6 O) 2.06 2.31 141 139 149 156 0.07", "49 (5 O) 2.06 2.26 125 124 131 141 0.62", "50 (6 O) 2.11 2.58 217 214 226 228 0.51", "51 (6 O) 2.10 2.36 255 255 268 266 0.83", "52 (5 O) 2.00 2.33 -242 -241 -255 -256 0.39", "53 (6 O) 2.15 2.38 162 161 169 173 0.85", "54 (5 O) 2.03 2.34 -259 -257 -276 -280 0.69", "55 (6 O) 2.09 2.54 282 280 299 306 0.60", "56 (5 O) 2.07 2.20 183 182 192 205 0.30", "57 (6 O) 2.12 2.53 -153 -153 -163 -165 0.74", "58 (6 O) 2.10 2.30 243 241 257 264 0.37", "59 (6 O) 2.11 2.29 138 137 145 162 0.68", "60 (5 O) 2.07 2.26 274 270 286 308 0.76", "61 (5 O) 2.05 2.26 209 207 219 235 0.79", "62 (6 O) 2.06 2.47 271 268 283 293 0.35", "63 (6 O) 2.15 2.38 -173 -171 -185 -188 0.64", "64 (5 O) 2.07 2.37 -203 -201 -215 -219 0.38", "65 (5 O) 2.04 2.16 101 100 105 128 0.25", "66 (6 O) 2.11 2.35 -126 -125 -129 -135 0.67", "67 (6 O) 2.14 2.45 255 252 268 275 0.38", "68 (6 O) 2.09 2.36 184 182 191 190 0.61", "69 (5 O) 2.07 2.24 -222 -220 -235 -244 0.43", "70 (6 O) 2.10 2.49 -181 -178 -190 -184 0.44", "71 (5 O) 2.05 2.19 178 176 189 195 0.51"], "mean_size_of_C_Q_MHz": {"all": {"r²SCAN": 194, "LAK": 193, "HSE06": 205, "semicore r²SCAN": 210}, "the 24 with 5 O": {"r²SCAN": 204, "LAK": 202, "HSE06": 215, "semicore r²SCAN": 224}, "the 46 with 6 O": {"r²SCAN": 186, "LAK": 185, "HSE06": 196, "semicore r²SCAN": 200}}}, "¹⁷O": {"columns": "the atom (and its neighbours), its shortest and longest bonds in Å, C_Q in MHz in r²SCAN, LAK, HSE06 and semicore r²SCAN, and η in r²SCAN", "rows": ["72 (In4) 2.15 2.28 3.19 3.01 3.36 3.18 0.37", "73 (In4) 2.12 2.55 -1.76 -1.61 -1.88 -1.75 0.31", "74 (In4) 2.13 2.35 -1.39 -1.24 -1.48 -1.37 0.71", "75 (In4) 2.10 2.54 3.35 3.14 3.53 3.32 0.53", "76 (In4) 2.11 2.32 3.08 2.77 3.31 3.05 0.48", "77 (In4) 2.05 2.28 2.62 2.36 2.80 2.60 0.64", "78 (In4) 2.07 2.30 2.52 2.33 2.69 2.50 0.22", "79 (In4) 2.07 2.49 -1.31 -1.22 -1.40 -1.31 0.73", "80 (In3) 2.03 2.16 4.37 4.15 4.56 4.36 0.81", "81 (In3) 2.09 2.15 4.55 4.21 4.83 4.55 0.66", "82 (In4) 2.11 2.44 -2.99 -2.82 -3.17 -2.96 0.76", "83 (In5) 2.13 2.54 3.24 3.12 3.34 3.22 0.95", "84 (In4) 2.10 2.22 -1.23 -1.18 -1.25 -1.23 0.41", "85 (In4) 2.12 2.20 -2.33 -2.25 -2.41 -2.31 0.35", "86 (In4) 2.07 2.60 -2.33 -2.26 -2.42 -2.33 0.60", "87 (In4) 2.16 2.24 2.05 1.89 2.21 2.03 0.60", "88 (In4) 2.16 2.60 -2.55 -2.40 -2.70 -2.55 0.27", "89 (In4) 2.10 2.30 -1.69 -1.49 -1.85 -1.66 0.65", "90 (In4) 2.10 2.33 -3.40 -3.28 -3.54 -3.37 0.59", "91 (In4) 2.14 2.21 1.53 1.45 1.55 1.52 0.68", "92 (In4) 2.18 2.28 2.45 2.29 -2.60 2.44 0.99", "93 (In4) 2.11 2.23 -2.64 -2.49 -2.76 -2.62 0.75", "94 (In3) 2.07 2.11 6.04 5.67 6.30 6.03 0.24", "95 (In4) 2.04 2.38 3.55 3.32 3.70 3.53 0.67", "96 (In3) 2.05 2.07 6.38 5.88 6.69 6.38 0.27", "97 (In4) 2.22 2.32 2.15 2.08 2.22 2.12 0.90", "98 (In4) 2.11 2.18 -1.13 -1.06 -1.22 -1.12 0.69", "99 (In3) 2.04 2.16 1.85 1.74 1.91 1.84 0.25", "100 (In3) 2.06 2.18 4.06 3.66 4.37 4.06 0.41", "101 (In3) 2.09 2.21 3.51 3.26 3.69 3.50 0.83", "102 (In4) 2.17 2.30 2.00 1.88 2.10 1.97 0.58", "103 (In4) 2.08 2.38 1.86 1.79 1.94 1.87 0.50", "104 (In4) 2.10 2.33 1.89 1.76 2.03 1.88 0.32", "105 (In4) 2.08 2.58 4.55 4.26 4.79 4.54 0.40", "106 (In4) 2.18 2.38 3.96 3.80 4.14 3.97 0.20", "107 (In4) 2.11 2.21 -1.58 -1.47 -1.68 -1.58 0.73", "108 (In3) 2.13 2.26 2.96 2.73 3.16 2.97 0.95", "109 (In3) 2.05 2.10 3.31 -2.99 3.58 3.31 0.93", "110 (In4) 2.10 2.39 2.16 2.01 2.28 2.15 0.25", "111 (In3) 2.00 2.12 5.81 5.35 6.09 5.78 0.43", "112 (In3) 1.99 2.13 3.67 3.39 3.90 3.66 0.56", "113 (In4) 2.09 2.22 -0.90 -0.81 -0.97 -0.87 0.80", "114 (In4) 2.14 2.39 2.47 2.23 2.64 2.45 0.40", "115 (In4) 2.12 2.27 -1.41 -1.33 -1.48 -1.40 0.84", "116 (In4) 2.15 2.36 1.14 1.06 1.17 1.13 0.76", "117 (In4) 2.09 2.27 2.98 2.68 3.25 2.98 0.74", "118 (In3) 2.06 2.16 4.72 4.39 4.94 4.71 0.39", "119 (In4) 2.05 2.36 2.62 2.42 2.79 2.61 0.22", "120 (In3) 2.12 2.21 -2.95 -2.74 -3.14 -2.94 0.86", "121 (In3) 2.03 2.18 4.37 4.12 4.57 4.37 0.75", "122 (In3) 2.06 2.10 5.21 4.76 5.53 5.21 0.24", "123 (In4) 2.19 2.27 0.75 0.76 0.78 0.73 0.84", "124 (In4) 2.18 2.28 -2.28 -2.17 -2.38 -2.27 0.90", "125 (In4) 2.15 2.34 -3.21 -3.15 -3.31 -3.19 0.75", "126 (In3) 2.04 2.09 4.92 4.62 5.09 4.91 0.30", "127 (In3) 2.07 2.18 5.05 4.70 5.37 5.05 0.88", "128 (In4) 2.13 2.19 -0.82 -0.80 -0.83 -0.82 0.80", "129 (In4) 2.06 2.59 -2.36 -2.12 -2.57 -2.35 0.71", "130 (In3) 2.14 2.17 4.78 -4.39 5.17 4.79 0.96", "131 (In5) 2.16 2.53 -1.54 -1.48 -1.59 -1.53 0.88", "132 (In4) 2.09 2.25 3.14 2.89 3.37 3.15 0.25", "133 (In3) 2.05 2.11 5.41 5.00 5.66 5.39 0.14", "134 (In4) 2.08 2.36 -3.36 -3.09 -3.59 -3.33 0.30", "135 (In4) 2.10 2.48 -2.98 -2.76 -3.18 -2.96 0.29", "136 (In4) 2.09 2.30 1.50 1.42 1.56 1.50 0.16", "137 (In4) 2.13 2.36 1.96 1.79 2.14 1.95 0.73", "138 (In4) 2.10 2.31 2.44 2.23 2.62 2.43 0.37", "139 (In4) 2.12 2.38 -1.97 -1.88 -2.06 -1.98 0.70", "140 (In3) 2.10 2.11 4.76 4.24 5.12 4.75 0.58", "141 (In4) 2.11 2.64 2.04 1.93 2.17 2.03 0.57", "142 (In3) 2.01 2.14 4.48 4.16 4.71 4.47 0.57", "143 (In4) 2.10 2.26 -1.20 -1.13 -1.29 -1.20 0.62", "144 (In4) 2.10 2.31 3.56 3.21 3.81 3.54 0.47", "145 (In4) 2.14 2.32 -2.51 -2.34 -2.65 -2.51 0.63", "146 (In4) 2.17 2.32 1.88 1.78 1.95 1.86 0.55", "147 (In4) 2.14 2.29 -0.53 -0.60 -0.47 -0.53 0.40", "148 (In4) 2.11 2.24 -2.10 -1.97 -2.21 -2.08 0.37", "149 (In3) 2.09 2.18 3.79 3.49 4.05 3.79 0.26", "150 (In3) 2.05 2.08 4.99 4.46 5.31 4.98 0.51", "151 (In4) 2.13 2.27 1.72 1.69 1.74 1.69 0.71", "152 (In4) 2.10 2.27 2.83 2.60 3.04 2.83 0.47", "153 (In4) 2.17 2.37 -2.82 -2.64 -3.00 -2.82 0.47", "154 (In3) 2.09 2.19 4.68 4.40 4.92 4.65 0.15", "155 (In4) 2.15 2.33 -2.00 -1.79 -2.18 -2.00 0.78", "156 (In4) 2.10 2.32 2.79 2.48 3.04 2.78 0.47", "157 (In4) 2.09 2.39 3.71 3.45 3.94 3.70 0.22", "158 (In3) 2.04 2.11 5.34 4.96 5.61 5.32 0.33", "159 (In4) 2.14 2.29 2.09 1.94 2.21 2.07 0.48", "160 (In4) 2.10 2.45 -3.54 -3.30 -3.75 -3.54 0.58", "161 (In4) 2.11 2.30 2.17 1.98 2.35 2.15 0.69", "162 (In3) 2.06 2.35 4.82 4.44 5.16 4.84 0.32", "163 (In4) 2.12 2.45 -3.06 -2.91 -3.23 -3.05 0.62", "164 (In4) 2.10 2.43 -2.85 -2.73 -2.96 -2.84 0.42", "165 (In4) 2.10 2.30 -2.03 -1.90 -2.17 -2.01 0.93", "166 (In4) 2.09 2.21 1.67 1.54 1.75 1.64 0.70", "167 (In4) 2.07 2.30 -3.07 -2.90 -3.24 -3.05 0.69", "168 (In4) 2.13 2.32 -2.51 -2.39 -2.61 -2.49 0.52", "169 (In4) 2.09 2.41 -3.03 -2.83 -3.24 -3.02 0.79", "170 (In3) 2.04 2.11 4.93 4.46 5.28 4.91 0.76", "171 (In4) 2.14 2.33 -1.85 -1.74 -1.95 -1.83 0.33", "172 (In4) 2.08 2.33 2.02 1.85 2.16 1.99 0.50", "173 (In3) 2.05 2.17 5.35 4.84 5.64 5.32 0.27", "174 (In3) 2.09 2.17 4.01 3.75 4.23 4.00 0.53", "175 (In4) 2.02 2.33 -1.85 1.77 -1.98 -1.83 0.95", "176 (In4) 2.14 2.20 -1.65 -1.51 -1.74 -1.62 0.24", "177 (In4) 2.10 2.37 1.83 1.67 2.03 1.82 0.68", "178 (In4) 2.07 2.17 2.22 2.16 2.29 2.20 0.09", "179 (In3) 2.03 2.09 4.57 4.06 4.92 4.56 0.33"], "mean_size_of_C_Q_MHz": {"all": {"r²SCAN": 2.92, "LAK": 2.71, "HSE06": 3.09, "semicore r²SCAN": 2.91}, "the 30 with 3 metals": {"r²SCAN": 4.52, "LAK": 4.17, "HSE06": 4.78, "semicore r²SCAN": 4.51}, "the 76 with 4 metals": {"r²SCAN": 2.3, "LAK": 2.15, "HSE06": 2.43, "semicore r²SCAN": 2.28}}}, "run_times": ["r²SCAN ground state, with core levels and field gradients, in VASP (180 atoms): 911 s on 16 vCPUs (AMD EPYC).", "LAK ground state, with core levels and field gradients, in VASP (180 atoms): 540 s on 16 vCPUs (Intel Xeon).", "HSE06 ground state, with core levels and field gradients, in VASP (180 atoms): 2,617 s on 16 vCPUs (AMD EPYC).", "semicore r²SCAN ground state, with core levels and field gradients, in VASP (180 atoms): 2,293 s on 16 vCPUs (AMD EPYC)."]}